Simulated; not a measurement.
{"formula": "Y2CoNiZn", "space_group": "Imm2", "property": "altermagnetism and spin splitting", "method": {"name": "r²SCAN", "program": "dft", "known_error": "Its classing of a given order agreed with a second analysis for all 137 antiferromagnets in our tests, so it is as sure as the calculated order and structure."}, "notes": ["The remaining notes are on the crystal's structure and ground state.", "r²SCAN puts the magnetic metals Cr, Fe and Co too low in energy beside many of their compounds, so one that has been made can seem unstable, most of all where that element is among its competing phases."], "caution": "The crystal's structure or ground state is in some doubt; see the notes after the results.", "structure": {"cell": {"a": 4.237, "b": 8.135, "c": 5.339}, "sites": [["Y", "4d", 0, 0.2917, 0], ["Co", "2a", 0, 0, 0.2939], ["Ni", "2a", 0, 0, 0.7275], ["Zn", "2b", 0, 0.5, 0.5056]], "relaxed_in": "r²SCAN", "starting_structure": "a calculated one from the Open Quantum Materials Database"}, "values": {"is_altermagnet": false, "largest_spin_moment_within_a_sphere_μB": 1.18}, "ground_state": {"method": "r²SCAN", "program": "dft", "energy_above_hull_meV_per_atom": 41, "magnetic_order": "antiferromagnetic"}, "notes_on_the_results": {"notes": ["In the calculated order, spins are parallel out to 4.24 Å, and opposed in half of the Co–Co pairs at 5.31 Å and in all at 5.34 Å. The real crystal's pattern can be another.", "It isn't an altermagnet, since a translation takes one spin's atoms to the other's, which makes the two spins' bands the same at every k-point. None of the orders that were searched is one.", "The remaining notes are on the crystal's structure and ground state.", "Only some starts reach its moments, and DFT often gives such a metal moments that the real one lacks, so this one's may not be real.", "A non-collinear magnetic order, of which none was calculated, is likely to be lower."]}}